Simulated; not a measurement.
{"formula": "C18H22N4O8", "space_group": "P-1", "property": "effective masses", "method": {"name": "r²SCAN+rVV10 without spin–orbit coupling or phonons, as the bare bands' conductivity masses, averaged over each edge's carriers at 300 K", "program": "The DFT code and BoltzTraP2 26.3.1"}, "notes": ["A carrier's mass is the harmonic mean over directions.", "The distance to the next band is the least at one k-point, among the states within 0.1 eV of the edge.", "Values are capped at 50 mₑ. A heavier mass is only rough, and the interpolation's noise can make it far too light.", "Coordinates of k are in the reciprocal axes of the conventional cell.", "The remaining notes are on the crystal's structure and ground state.", "In a crystal of molecules, the gap in r²SCAN+rVV10 was typically 35 to 45% narrower than by G₀W₀ in our tests."], "structure": {"cell": {"a": 6.195, "b": 7.05, "c": 10.908, "alpha": 98.1, "beta": 95.22, "gamma": 103.58}, "sites": [["C", "2i", 0.0082, 0.4175, 0.1752], ["C", "2i", 0.0253, 0.3475, 0.2957], ["C", "2i", 0.0293, 0.9365, 0.1103], ["C", "2i", 0.0845, 0.2425, 0.5321], ["C", "2i", 0.1306, 0.7671, 0.5244], ["C", "2i", 0.1591, 0.7157, 0.6412], ["C", "2i", 0.179, 0.1065, 0.9564], ["C", "2i", 0.2383, 0.3503, 0.352], ["C", "2i", 0.2689, 0.2962, 0.4678], ["H", "2i", 0.0575, 0.8904, 0.1997], ["H", "2i", 0.1931, 0.5721, 0.9787], ["H", "2i", 0.2649, 0.1992, 0.6749], ["H", "2i", 0.2709, 0.8132, 0.4735], ["H", "2i", 0.3264, 0.1887, 0.9236], ["H", "2i", 0.327, 0.7208, 0.6822], ["H", "2i", 0.3315, 0.7078, 0.8733], ["H", "2i", 0.3807, 0.3976, 0.3029], ["H", "2i", 0.4346, 0.3009, 0.5113], ["H", "2i", 0.3755, 0.6901, 0.2324], ["H", "2i", 0.4578, 0.9176, 0.2365], ["O", "2i", 0.107, 0.2022, 0.6483], ["O", "2i", 0.1816, 0.5084, 0.1357], ["O", "2i", 0.4074, 0.081, 0.1291], ["O", "2i", 0.4837, 0.8102, 0.2788], ["N", "2i", 0.1913, 0.6162, 0.8932], ["N", "2i", 0.2103, 0.0427, 0.0668]], "relaxed_in": "r²SCAN+rVV10", "starting_structure": "a measured one from the Crystallography Open Database"}, "values": {"electron_mass_mₑ": 4.6, "electron_masses_by_direction_mₑ": {"along a": 1.6, "at 19° from [01−1]": 42, "at 14° from [011]": "over 50"}, "electron_density_of_states_mass_mₑ": 6.0, "effective_density_of_conduction_states_at_300_K_per_cm3": 3.7e+20, "conduction_bottom_at": "zone-boundary point k = (0.5, 0, −0.5)", "distance_to_the_next_conduction_band_eV": 0.84, "hole_mass_mₑ": 7.4, "hole_masses_by_direction_mₑ": {"at 16° from the normal to the ab plane": 2.9, "at 15° from b": 20, "at 2° from the normal to the bc plane": "over 50"}, "hole_density_of_states_mass_mₑ": 9.6, "effective_density_of_valence_states_at_300_K_per_cm3": 7.5e+20, "valence_top_at": "zone-boundary point k = (0.5, 0, 0)", "distance_to_the_next_valence_band_eV": 0.01}, "ground_state": {"method": "r²SCAN+rVV10", "program": "dft", "energy_above_hull_meV_per_atom": 232, "magnetic_order": "none"}, "notes_on_the_results": {"notes": ["Electrons, whose edge lies at the zone-boundary point k = (0.5, 0, −0.5): 1.60 mₑ along a, 42.1 at 19° from [01−1] and 110 at 14° from [011], with a harmonic mean of 4.57. Their density-of-states mass, with all bands and valleys, is 5.98 mₑ. At the edge's own wavevector, the next band lies 0.97 eV higher. Among the states within 0.1 eV of the edge, that vertical distance falls to about 0.84 eV.", "Holes, whose edge lies at the zone-boundary point k = (0.5, 0, 0): 2.91 mₑ at 16° from the normal to the ab plane, 20.5 at 15° from b and 67 at 2° from the normal to the bc plane, with a harmonic mean of 7.36. Their density-of-states mass, with all bands and valleys, is 9.63 mₑ. At the edge's own wavevector, the next band lies 0.32 eV lower. Among the states within 0.1 eV of the edge, that vertical distance falls to about 0.01 eV.", "The remaining notes are on the crystal's structure and ground state.", "Its volume ends 8% smaller than in the measured structure from which it began. The calculation leaves out thermal and zero-point expansion."], "on_the_method": {"known_error": "We have no test on crystals of molecules or on bands as narrow as its electrons' and holes', whose masses depend strongly on the functional, and whose real carriers often hop as small polarons."}}, "run_times": {"this_property": ["r²SCAN+rVV10 single point with band energies, 5 runs (52 atoms, 24 k-points): from 14 s (bands at 62 k-points) to 40 s (bands at 320 k-points) on 16 vCPUs, summing to 2.0 min.", "BoltzTraP2, band interpolation and Boltzmann transport (52 atoms, 3 bands, 537 irreducible k-points): 5 s on 4 vCPUs (Intel Xeon).", "Together these used 33 vCPU-minutes."]}}